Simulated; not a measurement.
{"formula": "Y2O2Te", "space_group": "I4/mmm", "property": "point defect", "of": {"defect": "F on Te's site"}, "method": {"name": "HSE06 supercell at one k-point, with the atoms held where r²SCAN left them after a search in PBEsol, and corrected for its size", "program": "VASP 6.6.1, with our DFT code for the band gap and the permittivities, and pydefect 0.10.1 for the correction"}, "notes": ["Charges from +1 to −1 were calculated, in a supercell of 60 atoms whose images lie 11.1 Å apart. There, at one mean-value k-point, away from Γ, VASP relaxed eleven defect structures with PBEsol, and then, with r²SCAN, the best at each charge that the defect held. A relaxation stops, often at its first step in the second functional, once it is predicted to gain under 4 meV more in the first or 8 meV in the second, and that gain is counted. One that runs out of steps may have up to 50 meV left. The size correction (after Kumagai and Oba) uses a static permittivity of 14 to 28 by axis.", "Only the nearest neighbours are listed, so longer bonds may be left out.", "A shallow level's depth isn't the hybrid's own, since the model takes its mass and permittivity from the study in r²SCAN.", "The remaining notes are on the crystal's structure and ground state.", "The gap in r²SCAN is typically 20 to 30% too narrow, by our tests."], "caution": "Some of these results are doubtful; see the notes after them.", "values": {"host_band_gap_eV": 1.65, "stable_charges": [1, 0], "transition_levels": [{"charges": "+1/0", "above_valence_band_eV": 1.6, "below_conduction_band_eV": 0.05, "kind": "shallow donor"}]}, "structure": {"cell": {"a": 3.924, "c": 12.464}, "sites": [["Y", "4e", 0, 0, 0.3367], ["O", "4d", 0, 0.5, 0.25], ["Te", "2a", 0, 0, 0]], "relaxed_in": "r²SCAN", "starting_structure": "a calculated one from the Materials Project"}, "ground_state": {"method": "r²SCAN", "program": "our DFT code", "energy_above_hull_meV_per_atom": 0, "magnetic_order": "none"}, "notes_on_the_results": {"notes": ["VASP then ran HSE06 on two of the defect's structures and on the perfect cell, with the atoms held. Those are the states that were stable in r²SCAN or might become so, and the hybrid hasn't tested any other charge. The valence-band top is the perfect cell's highest level, moved by r²SCAN's step from its k-point to the true top, and the gap of 1.7 eV is HSE06's by our DFT code. These values leave out spin–orbit coupling, which narrows the ground state's gap by 0.02 eV.", "As the Fermi level rises through the gap, the defect's charge goes from +1 to 0. (+1/0) is shallow: no deeper state of its electron was found, and a hydrogen-like model with a calculated band mass of 1.7 free-electron masses binds it by roughly 0.047 eV. No negative state was found to be stable in the gap.", "Counting from the valence-band top, the study from r²SCAN's energies, in the same gap, has (+1/0) shallow, about 0.047 eV from the conduction-band bottom by a hydrogen-like model.", "At a charge of +1, it has 2 Y at 2.26 Å, 2 Te at 3.13 Å and 4 O at 3.34 Å, where Te had 10 Y at 3.44 to 4.20 Å, 8 O at 3.68 Å and 4 Te at 3.92 Å (of which 8 Y are now 3.87 to 4.90 Å away, 4 O are now 4.54 Å away and 2 Te are now 4.66 Å away), and lies 1.6 Å off the site.", "In HSE06 some of the charge is in a band at a charge of 0, so that state is left out.", "At a charge of −1 the extra electrons spread widely from each of the search's usual starting structures that settled in PBEsol, whose conduction band lies too low. So four distorted starting structures were relaxed again at a k-point where that band lies 0.23 eV higher. None gave a settled structure with those electrons localised in the gap. A DX centre isn't ruled out.", "These further numbers aren't settled. A state at a charge of 0 isn't counted, since some of the charge is in a band. If it is counted, then by HSE06's own states, at +1 and 0, (+1/0) lies 0.30 eV inside the conduction band. The energy of so spread an electron depends on the cell. At its one k-point, the perfect crystal's lowest empty level lies 0.25 eV above the conduction-band bottom, and the electron gains up to 0.11 eV by exchange with itself."], "on_the_method": {"known_error": "Twenty donors' levels were 0.13 eV from measured ones on average, but the eight deeper than 0.1 eV were 0.3 off and the worst 1.2."}}, "run_times": {"this_property": ["Our DFT code, r²SCAN single point (5 atoms, 100 k-points): 4 s on 4 vCPUs (AMD EPYC).", "Our DFT code, HSE06 single point with band energies (5 atoms, 147 k-points, bands at 4 k-points): 6.1 min on 16 vCPUs (AMD EPYC).", "Our DFT code, r²SCAN single point with band energies (5 atoms, 243 k-points, bands at 4 k-points): 5 s on 4 vCPUs (AMD EPYC).", "Our DFT code, r²SCAN DFPT Γ-point phonons, permittivity and Born charges with their ground state (5 atoms, 147 k-points, further k-points of its own for the field's response): 34 s on 4 vCPUs (AMD EPYC).", "pydefect, finite-size charge corrections, 10 runs: 2 to 3 s each on 4 vCPUs, summing to 21 s.", "Its runs, timed or not, include those on the perfect crystal, and the semilocal search for the defect's structures."]}}